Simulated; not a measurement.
{"formula": "Ba2InRuO6", "space_group": "P-3m1", "property": "band gap", "method": {"name": "HSE06, without phonons or spin–orbit coupling", "program": "dft", "known_error": "In our one test on a magnet of a 4d or 5d metal HSE06's gap was about 2 eV wider than the measured one, and in 44 magnetic insulators of 3d metals it missed by 0.7 eV on average."}, "notes": ["Whether the gap is direct is judged in the zone of the magnetic cell, which is twice as large as the crystal's primitive cell and folds its bands.", "Excitations within a partly filled d shell can absorb light far below this gap.", "HSE06 with spin–orbit coupling isn't set up here for magnets.", "Spin–orbit coupling, which is left out, may change this gap.", "The remaining notes are on the crystal's structure and ground state.", "A real form can lie above another if it is made at high pressure or temperature. DFT can also misrank two forms, as r²SCAN puts rutile above anatase, and hcp Co above bcc.", "r²SCAN can choose the wrong magnetic order, or give one to a crystal that really has none."], "caution": "The crystal's structure or ground state is in some doubt; see the notes after the results.", "values": {"band_gap_eV": 2.56, "gap_type": "indirect", "least_direct_gap_eV": 2.66, "band_gap_with_spin_orbit_eV": null}, "structure": {"cell": {"a": 5.862, "c": 14.509}, "sites": [["Ba", "2c", 0, 0, 0.2473], ["Ba", "2d", "1/3", "2/3", 0.0946], ["Ba", "2d", "1/3", "2/3", 0.4019], ["In", "1a", 0, 0, 0], ["In", "2d", "1/3", "2/3", 0.6514], ["Ru", "1b", 0, 0, 0.5], ["Ru", "2d", "1/3", "2/3", 0.8431], ["O", "6i", 0.1561, 0.8439, 0.5778], ["O", "6i", 0.1728, 0.8272, 0.9155], ["O", "6i", 0.513, 0.487, 0.2427]], "relaxed_in": "r²SCAN", "starting_structure": "a measured one from the Crystallography Open Database"}, "ground_state": {"method": "r²SCAN", "program": "dft", "energy_above_hull_meV_per_atom": 29, "band_gap_eV": 1.28, "magnetic_order": "antiferromagnetic"}, "notes_on_the_results": {"notes": ["The remaining notes are on the crystal's structure and ground state.", "The crystal lies 29 meV per atom above another structure of this formula, one from Alexandria in space group Fm-3m.", "The ground state leaves out spin–orbit coupling, which is strong on Ru, and can change or remove the moments, and with them the order and any gap."]}, "run_times": {"this_property": ["HSE06 single point with band energies (60 atoms, 8 k-points, bands at 3 k-points, spin-polarised): 88 s on 32 vCPUs (AMD EPYC)."]}}